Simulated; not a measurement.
{"formula": "SrNiSi2", "space_group": "R-3m", "property": "electric field gradients and quadrupole couplings", "method": {"name": "r²SCAN", "program": "our DFT code", "known_error": "In our tests on 74 crystals, 83 quadrupole couplings of various elements lay typically 10% from the measured ones, and within 25% four times in five, though small ones can be far off."}, "notes": ["The gradients are for atoms at rest. Vzz is the tensor's principal value of largest size. A coupling is the size of eQVzz/h, for the isotope's tabulated quadrupole moment Q (Stone, IAEA, INDC(NDS)-0833, 2021).", "The gradient at Ni is less sure than the known error says. In our repeats of gradients over 0.3 × 10²¹ V/m² that passed our other checks, our DFT code's and VASP's sizes differed by over a quarter at 17 of 48 sites of Ni and 12 of 44 of Ir, against 4% of all others."], "caution": "Some of these results are doubtful; see the notes after them.", "values": {"sites": {"Sr": {"Vzz_1e21_V_per_m2": 0.21, "asymmetry": 0.0, "isotope": "87Sr", "quadrupole_coupling_size_MHz": 1.55, "highest_NQR_line_MHz": 0.258}, "Ni": {"Vzz_1e21_V_per_m2": -1.18, "asymmetry": 0.0, "Vzz_axis": "along c", "isotope": "61Ni", "quadrupole_coupling_size_MHz": 4.63, "highest_NQR_line_MHz": 2.31}, "Si": {"Vzz_1e21_V_per_m2": null}}}, "structure": {"cell": {"a": 3.909, "c": 17.166}, "sites": [["Sr", "3a", 0, 0, 0], ["Ni", "3b", 0, 0, 0.5], ["Si", "6c", 0, 0, 0.2039]], "relaxed_in": "r²SCAN", "starting_structure": "a calculated one from the Alexandria database"}, "ground_state": {"method": "r²SCAN", "program": "our DFT code", "energy_above_hull_meV_per_atom": 0, "magnetic_order": "none"}, "notes_on_the_results": {"notes": ["In 10²¹ V/m², Vzz comes out as −0.07 (asymmetry 0.00) at Si. That isn't given as a value, since it changes much with the k-points.", "At Ni, a coarser mesh of k-points changes the gradient by 14%.", "By Löwdin's projections, Ni's d orbitals hold 8.91 electrons, and dxy + dx²−y² − (dxz + dyz)/2 − dz² is −0.22, with z along the axis of Vzz. These counts move charge from anions to cations, so they compare only between sites with like neighbours, and to about 0.03 electron. A positive imbalance makes Vzz more positive, but uneven p orbitals, which aren't counted, often outweigh it.", "At Sr, a coarser mesh of k-points may change the gradient by up to a quarter, or by 0.04 × 10²¹ V/m² where it is small."]}, "run_times": {"this_property": ["Our DFT code, r²SCAN single point with electric field gradients (4 atoms, 16,384 k-points): 21 s on 16 vCPUs (AMD EPYC).", "Our DFT code, r²SCAN single point with electric field gradients (4 atoms, 5,324 k-points): 22 s on 4 vCPUs (AMD EPYC).", "Our DFT code, r²SCAN single point (4 atoms, 2,916 k-points): 20 s on 4 vCPUs (AMD EPYC).", "Together these used 8.4 vCPU-minutes."]}}